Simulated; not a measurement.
{"formula": "CdPdH2F8", "space_group": "C2/m", "property": "spin–orbit splittings at the band edges", "method": {"name": "r²SCAN with spin–orbit coupling", "program": "dft", "known_error": "In our tests on 11 semiconductors with no atom heavier than tellurium, r²SCAN's split-off energies were typically 5% under the measured ones (in Carrier and Wei, arXiv:cond-mat/0403409), while its gaps are usually too narrow, and its spin splittings have had only one test against measurement (Sakano et al., arXiv:1205.3005)."}, "notes": ["The bands, and so the gap, were made self-consistent with spin–orbit coupling, with no atom moved.", "The crystal has an inversion, which with time reversal keeps every level twofold, so no band's spins are split.", "Coordinates of k are in the reciprocal axes of the conventional cell.", "The remaining notes are on the crystal's structure and ground state.", "In our tests on compounds of Rh, Ir, Pd, Pt or Au with oxygen or a halogen, the gap in r²SCAN+rVV10 was typically 30 to 50% narrower than HSE06's, which may itself be too wide."], "values": {"r²SCAN_gap_without_the_coupling_eV": 2.36, "r²SCAN_gap_with_the_coupling_eV": 2.35, "valence_top_at": "zone-boundary point k = (1, 0, 0)", "conduction_bottom_at": "zone-boundary point k = (0.5, 0.5, −0.5)", "valence_spin_splitting_meV": 0, "valence_spin_splitting_coefficient_α_eV_Å": 0, "conduction_spin_splitting_meV": 0, "conduction_spin_splitting_coefficient_α_eV_Å": 0}, "structure": {"cell": {"a": 8.07, "b": 5.546, "c": 6.524, "beta": 93.85}, "sites": [["Cd", "2a", 0, 0, 0], ["Pd", "2c", 0, 0, 0.5], ["H", "4i", 0.2752, 0, 0.7724], ["F", "4i", 0.236, 0, 0.554], ["F", "4i", 0.2755, 0, 0.9245], ["F", "8j", 0.0119, 0.2297, 0.2817]], "relaxed_in": "r²SCAN+rVV10", "starting_structure": "a calculated one from the Alexandria database"}, "ground_state": {"method": "r²SCAN+rVV10", "program": "dft", "energy_above_hull_meV_per_atom": 48, "magnetic_order": "none"}, "notes_on_the_results": {"notes": ["Without the coupling, neither edge is a threefold level that lies clear of the other bands, so no split-off energy is given."]}, "run_times": {"this_property": ["r²SCAN single point, 2 runs (12 atoms): 7 s (60 k-points) and 27 s (288 k-points) on 4 vCPUs (Intel Xeon).", "r²SCAN single point with band energies (12 atoms, 60 k-points, bands at 150 k-points): 13 s on 16 vCPUs (Intel Xeon).", "r²SCAN single point with band energies, 2 runs (12 atoms, 60 k-points): 17 s (bands at 40 k-points) and 19 s (bands at 53 k-points) on 4 vCPUs (Intel Xeon).", "r²SCAN+SOC single point with band energies (12 atoms, 60 k-points, with a search for the band edges over many further k-points): 11 s on 16 vCPUs (Intel Xeon).", "Together these used 11 vCPU-minutes."]}}